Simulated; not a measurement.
{"formula": "ScZr4Te8", "space_group": "R-3m", "property": "orbital make-up of the electronic states", "method": {"name": "r²SCAN+rVV10, with Löwdin's projections of the states", "program": "our DFT code", "known_error": "In our tests on 61 crystals, our DFT code and VASP agreed within 0.05 eV on a centre and 1 point on a share nine times in ten, but another choice of orbitals often changes a share by 10 to 60% of itself, and typically moves a centre by 0.1 eV, or by 0.3 for an early metal's d and 0.7 for a metal's p."}, "notes": ["Our DFT code projects the states on free atoms' orbitals, made orthogonal by Löwdin's method, and our own script averages over energy, so counts and shares are approximate.", "A shell's centre is the mean energy of the middle 80% of its filled states, over all its element's atoms, and its marks are the means around their 10% and 90% points. Its count includes its share of the bonds, so a formally empty shell has one too.", "Energies are from the Fermi level, and states are counted down to −17 eV. A shell may have gaps between its marks, so its centre is a mean and needn't be a level. Weight in a distant band can pull a mark far out, and the centre too.", "Densities of states are of both spins, and are converged to about 5%, except beside narrow peaks and in dips. Those at the Fermi level are averaged over about 0.1 eV, so beside a steep edge they take in its tail.", "The rest of the states lies in shells that aren't named, such as most elements' outer s, or in no orbital, as between the atoms. Most metals' empty p shells aren't projected on, so their neighbours' counts and shares take in part of that weight.", "The d shell of Sc is wide enough to take in part of the neighbours' states, so its weight in the filled states and at the Fermi level can be too high.", "These states are calculated without spin–orbit coupling, which would split Te 5p."], "values": {"filled_shells": {"Sc 3d": {"electrons_per_atom": 1.9, "centre_eV": -3.1, "lower_mark_eV": null, "upper_mark_eV": -0.5}, "Zr 4d": {"electrons_per_atom": 3.0, "centre_eV": -3.0, "lower_mark_eV": null, "upper_mark_eV": -0.4}, "Te 5s": {"electrons_per_atom": 1.8, "centre_eV": -11.75, "lower_mark_eV": -12.4, "upper_mark_eV": -9.7}, "Te 5p": {"electrons_per_atom": 4.4, "centre_eV": -3.38, "lower_mark_eV": -5.0, "upper_mark_eV": -1.8}}, "states_at_the_fermi_level_per_eV_per_atom": 0.47, "mean_states_per_eV_per_atom_in_ranges_from_the_fermi_level": {"−1.5 to 0 eV": 0.26, "−0.3 to 0 eV": 0.39, "0 to 0.3 eV": 0.57, "0 to 1.5 eV": 0.88}, "shares_at_the_fermi_level_percent": {"Zr 4d": 71, "Te 5p": 15, "Sc 3d": 9, "Te 5s": 1, "the rest": 5}, "states_at_the_fermi_level_per_eV_per_atom_of_its_element": {"Sc 3d": 0.54, "Zr 4d": 1.08, "Te 5s": 0.006, "Te 5p": 0.11}}, "structure": {"cell": {"a": 7.981, "c": 20.669}, "sites": [["Sc", "3a", 0, 0, 0], ["Zr", "3b", 0, 0, 0.5], ["Zr", "9d", 0.5, 0, 0.5], ["Te", "6c", 0, 0, 0.2518], ["Te", "18h", 0.1631, 0.8369, 0.587]], "relaxed_in": "r²SCAN+rVV10", "starting_structure": "a calculated one from the Alexandria database"}, "ground_state": {"method": "r²SCAN+rVV10", "program": "our DFT code", "energy_above_hull_meV_per_atom": 23, "magnetic_order": "none"}, "notes_on_the_results": {"notes": ["Part of Sc 3d lies far down, among the s bands, which pull its lower mark down to −7.5 eV, so that isn't given as a value.", "Part of Zr 4d lies far down, among the s bands, which pull its lower mark down to −7.6 eV, so that isn't given as a value.", "Within 1.5 eV of the Fermi level the density of states, per eV and atom and averaged over about 0.1 eV, is highest (1.84) at +1.35 eV. Within 1.5 eV of the Fermi level it is lowest (0.15) at −0.90 eV."]}, "run_times": {"this_property": ["Our DFT code, r²SCAN+rVV10 single point with density of states (13 atoms, 6×6×6 k-mesh, 10×10×10 k-mesh for the density of states): 46 s on 16 vCPUs (AMD EPYC)."]}}